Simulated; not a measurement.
{"formula": "SrAu3", "space_group": "Pmmm", "property": "relaxed structure and formation energy", "method": {"name": "r²SCAN", "program": "dft", "known_error": "On alloys and other crystals with few anions or none in our tests, it missed measured formation enthalpies by 0.05 eV per atom and volumes by 1.5% on average. Its competing phases and elements may have used any of our builds. Put on one zero, their energies agreed within 0.13 meV per atom in nine of ten, but about one magnetic run in fifty ended in another state."}, "notes": ["A learned potential took the relaxation's first steps, and DFT finished it. No distortion of lower symmetry was looked for, except any that an order of spins or orbitals brings, so the crystal may be unstable against one.", "The values with spin–orbit coupling rest on a further run, with no atom moved. All the others leave it out.", "The hull is built from a list of measured and predicted phases of these elements, in the same method. Most of those were relaxed by a learned potential and then loosely by DFT, which in a few left the potential's cell as it was.", "In our tests the cohesive energies of 22 transition metals missed by 0.4 eV per atom on average, and a compound carries its elements' errors in proportion.", "The states at the Fermi level are averaged over about 0.1 eV.", "A label such as Au1 counts that element's sites, in the structure's order.", "The formation energy is relative to fcc Sr (ferromagnetic in r²SCAN, unlike the real metal; the moments lower that metal by about 8 meV per Sr atom) and fcc Au."], "values": {"formation_energy_eV_per_atom": -0.584, "energy_above_hull_meV_per_atom": 54, "cohesive_energy_eV_per_atom": 3.6, "band_gap_eV": 0.0, "states_at_fermi_level_per_eV_per_atom": 0.24, "unenhanced_sommerfeld_coefficient_mJ_per_K2_per_mol_of_atoms": 0.57, "density_g_per_cm3": 11.27, "volume_Å3_per_atom": 24.99, "magnetic_order": "none", "formation_energy_with_spin_orbit_eV_per_atom": -0.576, "band_gap_with_spin_orbit_eV": 0.0, "states_at_fermi_level_with_spin_orbit_per_eV_per_atom": 0.25, "dimensions_of_bonding": 3, "is_polar": false, "nearest_neighbours_Å": {"Au–Au": 2.66, "Sr–Au": 3.33}, "neighbours": {"Sr": "12 Au (4 at 3.33 and 8 at 3.35 Å) and 2 Sr at 3.89 Å", "Au1": "4 Au at 2.74 Å and 4 Sr at 3.33 Å", "Au2": "4 Au (1 at 2.66 and 3 at 2.74 Å) and 4 Sr at 3.35 Å"}, "lowest_mixture_of_other_formulas": [{"formula": "SrAu5", "space_group": "P6/mmm", "share_of_atoms": 0.5, "formation_energy_eV_per_atom": -0.482, "structure_is_from": "the Materials Project"}, {"formula": "SrAu2", "space_group": "Imma", "share_of_atoms": 0.5, "formation_energy_eV_per_atom": -0.793, "structure_is_from": "the Materials Project"}], "energy_above_that_mixture_meV_per_atom": 54}, "structure": {"cell": {"a": 3.892, "b": 4.754, "c": 5.402}, "sites": [["Sr", "1a", 0, 0, 0], ["Au", "1d", 0.5, 0, 0.5], ["Au", "2t", 0.5, 0.5, 0.2466]], "relaxed_in": "r²SCAN", "before_relaxation": {"source": "a calculated one from the Alexandria database", "space_group": "Pmmm", "cell": {"a": 3.947, "b": 4.785, "c": 5.488}, "sites": [["Sr", "1a", 0, 0, 0], ["Au", "1d", 0.5, 0, 0.5], ["Au", "2t", 0.5, 0.5, 0.2457]]}}, "notes_on_the_results": {"notes": ["Another structure of this formula, one from Alexandria in space group Pnma, lies 24 meV per atom below the crystal. That structure has a formation energy of −0.609 eV per atom and 23.0 Å³ per atom, and is listed with 16 atoms in its primitive cell. On its own mesh of k-points, that structure's gap is zero in r²SCAN.", "No lower state came from starting with parallel spins."]}, "run_times": {"relaxation_and_ground_state": ["The learned potential PET-MAD, first guess at the structure, which DFT may not use (4 atoms): 11 s on 4 vCPUs (AMD EPYC).", "r²SCAN single point, 4 runs (4 atoms): from 8 s (96 k-points, spin-polarised) to 19 s (336 k-points, spin-polarised, light settings) on 4 vCPUs (Intel Xeon), summing to 47 s.", "r²SCAN relaxation (4 atoms, 384 k-points, 5 steps): 24 s on 4 vCPUs (Intel Xeon).", "r²SCAN relaxation (4 atoms, 2,160 k-points, 6 steps): 10 s on 16 vCPUs (AMD EPYC).", "r²SCAN single point with band energies (4 atoms, 420 k-points, bands at 370 k-points): 17 s on 4 vCPUs (Intel Xeon).", "r²SCAN single point with density of states (4 atoms, 1,620 k-points): 47 s on 4 vCPUs (Intel Xeon).", "r²SCAN+SOC single point with density of states (4 atoms, 1,620 k-points): 33 s on 16 vCPUs (Intel Xeon).", "Together these used 21 vCPU-minutes."]}}